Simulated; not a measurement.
{"formula": "Ag3Au4Ge", "space_group": "I4/mmm", "property": "relaxed structure and formation energy", "method": {"name": "r²SCAN", "program": "dft", "known_error": "On alloys and other crystals with few anions or none in our tests, it missed measured formation enthalpies by 0.05 eV per atom and volumes by 1.5% on average. Its competing phases and elements may have used any of our builds. Put on one zero, their energies agreed within 0.13 meV per atom in nine of ten, but about one magnetic run in fifty ended in another state."}, "notes": ["A learned potential took the relaxation's first steps, and DFT finished it. No distortion of lower symmetry was looked for, except any that an order of spins or orbitals brings, so the crystal may be unstable against one.", "The values with spin–orbit coupling rest on a further run, with no atom moved. All the others leave it out.", "The hull is built from a list of measured and predicted phases of these elements, in the same method. Most of those were relaxed by a learned potential and then loosely by DFT, which in a few left the potential's cell as it was.", "In our tests the cohesive energies of 22 transition metals missed by 0.4 eV per atom on average, and a compound carries its elements' errors in proportion.", "The states at the Fermi level are averaged over about 0.1 eV.", "A label such as Ag1 counts that element's sites, in the structure's order.", "The formation energy is relative to fcc Ag, fcc Au and diamond Ge.", "Our list of phases has no other structure of this formula, so none was compared."], "structure": {"cell": {"a": 4.197, "c": 15.866}, "sites": [["Ag", "2a", 0, 0, 0], ["Ag", "4e", 0, 0, 0.2487], ["Au", "8g", 0, 0.5, 0.124], ["Ge", "2b", 0, 0, 0.5]], "relaxed_in": "r²SCAN", "before_relaxation": {"source": "a calculated one from the Alexandria database", "space_group": "I4/mmm", "cell": {"a": 4.162, "c": 16.671}, "sites": [["Ag", "2a", 0, 0, 0], ["Ag", "4e", 0, 0, 0.2492], ["Au", "8g", 0, 0.5, 0.1243], ["Ge", "2b", 0, 0, 0.5]]}}, "values": {"formation_energy_eV_per_atom": 0.02, "energy_above_hull_meV_per_atom": 84, "cohesive_energy_eV_per_atom": 3.25, "band_gap_eV": 0.0, "states_at_fermi_level_per_eV_per_atom": 0.27, "unenhanced_sommerfeld_coefficient_mJ_per_K2_per_mol_of_atoms": 0.65, "density_g_per_cm3": 14.07, "volume_Å3_per_atom": 17.47, "magnetic_order": "none", "formation_energy_with_spin_orbit_eV_per_atom": 0.024, "band_gap_with_spin_orbit_eV": 0.0, "states_at_fermi_level_with_spin_orbit_per_eV_per_atom": 0.28, "dimensions_of_bonding": 3, "is_polar": false, "nearest_neighbours_Å": {"Ag–Au": 2.88, "Au–Ge": 2.88}, "neighbours": {"Ag1": "8 Au at 2.88 Å and 4 Ge at 2.97 Å [cuboctahedron]", "Ag2": "8 Au (4 at 2.88 and 4 at 2.91 Å) and 4 Ag at 2.97 Å [cuboctahedron]", "Au": "6 Ag (4 at 2.88 and 2 at 2.91 Å), 2 Ge at 2.88 Å and 4 Au at 2.97 Å [cuboctahedron]", "Ge": "8 Au at 2.88 Å and 4 Ag at 2.97 Å [cuboctahedron]"}, "lowest_mixture_of_other_formulas": [{"formula": "Ag2Au3", "space_group": "P4/m", "share_of_atoms": 0.625, "formation_energy_eV_per_atom": -0.071, "structure_is_from": "OQMD"}, {"formula": "AgAu", "space_group": "P4/mmm", "share_of_atoms": 0.25, "formation_energy_eV_per_atom": -0.079, "structure_is_by_analogy": true}, {"formula": "Ge", "share_of_atoms": 0.125}], "energy_above_that_mixture_meV_per_atom": 84}, "notes_on_the_results": {"notes": ["No lower state came from starting with parallel or opposed spins."]}, "run_times": {"relaxation_and_ground_state": ["The learned potential PET-MAD, first guess at the structure, which DFT may not use (8 atoms): 10 s on 4 vCPUs (Intel Xeon).", "r²SCAN single point, 8 runs: from 8 s (8 atoms, 288 k-points, light settings) to 31 s (16 atoms, 144 k-points, spin-polarised, light settings) on 4 vCPUs (Intel Xeon), summing to 2.4 min.", "r²SCAN single point, 2 runs (16 atoms, 144 k-points, spin-polarised, light settings): 10 to 22 s each on 16 vCPUs.", "r²SCAN relaxation, 2 runs (8 atoms, 6 steps): 8 s (400 k-points) and 11 s (800 k-points) on 16 vCPUs.", "r²SCAN single point with band energies (8 atoms, 400 k-points, bands at 172 k-points): 14 s on 16 vCPUs (Intel Xeon).", "r²SCAN single point with density of states (8 atoms, 147 k-points, 1,176-point k-mesh for the density of states): 34 s on 4 vCPUs (Intel Xeon).", "r²SCAN+SOC single point with density of states (8 atoms, 147 k-points, 1,176-point k-mesh for the density of states): 13 s on 16 vCPUs (AMD EPYC).", "Together these used 33 vCPU-minutes."]}}